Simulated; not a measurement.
{"formula": "KHgMnBr6", "space_group": "P-31c", "property": "magnetic ground state among collinear orders", "method": {"name": "r²SCAN+U+rVV10 (U = 1.7 eV on Mn)", "program": "dft", "known_error": "On oxides and halides with a U in our tests, it told rightly whether a magnet has a net moment or is an antiferromagnet in 158 of 184, missed measured ordered moments by 0.3 μB on average, and gave an order to 10 of 11 that really have none. Its competing phases and elements may have used any of our builds. Put on one zero, their energies agreed within 0.13 meV per atom in nine of ten, but about one magnetic run in fifty ended in another state."}, "notes": ["The moments are spins alone, and a site's is that within a sphere whose radius is about 0.4 of its atom's shortest bond.", "The values with spin–orbit coupling rest on a further run, with no atom moved and the spins started along c. All the others leave it out.", "The polarisation is averaged over about 0.1 eV."], "caution": "Some of these results are doubtful; see the notes after them.", "structure": {"cell": {"a": 6.971, "c": 13.8}, "sites": [["K", "2b", 0, 0, 0], ["Hg", "2c", "1/3", "2/3", 0.25], ["Mn", "2d", "2/3", "1/3", 0.25], ["Br", "12i", 0.0205, 0.3857, 0.6366]], "relaxed_in": "r²SCAN+U+rVV10 (U = 1.7 eV on Mn)", "starting_structure": "a calculated one from the Alexandria database"}, "values": {"magnetic_order": "ferromagnetic", "kind_of_order_is_decided_in_this_method": false, "net_moment_μB_per_formula_unit": 4.0, "magnetisation_T": 0.16, "site_moments_μB": {"Mn": 4.23, "Br": -0.06}, "spin_polarisation_at_fermi_level_percent": 100, "whole_band_gap_of_the_insulating_spin_eV": 2.75, "with_spin_orbit": {"sizes_of_spin_moments_μB": {"Mn": 4.24}, "net_spin_moment_μB_per_formula_unit": 4.02}, "without_it_on_the_same_k_points": {"sizes_of_spin_moments_μB": {"Mn": 4.23}, "net_spin_moment_μB_per_formula_unit": 4.0}, "list_of_orders": [{"order": "parallel spins", "energy_meV_per_magnetic_atom": 0}, {"order": "spins opposed in none of the Mn–Mn pairs at 6.97 Å and half at 7.99 Å", "energy_meV_per_magnetic_atom": 0.4}, {"order": "spins opposed in none of the Mn–Mn pairs at 6.97 Å and all at 7.99 Å", "energy_meV_per_magnetic_atom": 0.9}, {"order": "spins opposed in 2/3 of the Mn–Mn pairs at 6.97 Å and 2/3 at 7.99 Å", "energy_meV_per_magnetic_atom": 32}]}, "ground_state": {"method": "r²SCAN+U+rVV10", "program": "dft", "energy_above_hull_meV_per_atom": 95}, "notes_on_the_results": {"notes": ["By their coarse meshes of k-points, the list's energies can be several meV off.", "The magnetic order is undecided, since the lowest states are too close to rank with confidence. One of them has opposed spins and no net moment, and the values are for another.", "This is the lowest state found from eight collinear starts. The list's distances and energies, per Mn, are from rougher runs with fewer k-points, on the structure relaxed from parallel spins. With the full k-points, and relaxed only where that promised a gain, the best other state lies 0.5 meV per Mn higher. The list leaves out further states, from +32 up.", "The Mn ions lie on a symmetry axis and, by a rough count from the net moment, may have their d level partly filled. Uniform strains that split it led to no clearly lower state, but no run started from a Jahn–Teller distortion that alternates from ion to ion. So r²SCAN+U+rVV10 could have missed a gap that needs such a distortion, or an order of the orbitals or charges.", "The electrons with a U may settle in several states, and this is the lowest that a search found in this cell.", "It is a half-metal, with its gap in the minority spin.", "The crystal comes out as a metal with its U, which suits insulators: a U favours moments, and an order of charges or orbitals that would open a gap can be missed."]}}